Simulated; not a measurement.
{"formula": "CaPd", "space_group": "Pnma", "property": "plasma frequency and Fermi velocity", "method": {"name": "r²SCAN", "program": "The DFT code and BoltzTraP2 26.3.1", "known_error": "In our tests on 28 metals, its plasma frequencies missed the measured ones by 13% in the median and were mostly too high, most of all in the magnets Fe and FeSn, at 1.7 and 2.6 times the measured."}, "notes": ["BoltzTraP2 interpolated the bands from 9230 irreducible k-points. The sums over the Fermi surface are at 300 K, without spin–orbit coupling. The plasma frequency is Drude's, unscreened. All electrons are taken to have one mean free path λ, which isn't calculated. Correlations that make electrons heavier are left out."], "structure": {"cell": {"a": 7.378, "b": 4.395, "c": 5.719}, "sites": [["Ca", "4c", 0.1821, 0.25, 0.1346], ["Pd", "4c", 0.0352, 0.25, 0.6378]], "relaxed_in": "r²SCAN", "starting_structure": "a calculated one from the Alexandria database"}, "values": {"plasma_frequency_eV": 2.33, "rms_fermi_velocity_1e5_m_per_s": 3.64, "resistivity_times_mean_free_path_1e-16_ohm_m2": 38.3, "lowest_plasma_frequency_eV": 2.2, "highest_plasma_frequency_eV": 2.49, "resistivity_times_mean_free_path_along_best_axis_1e-16_ohm_m2": 35.0, "resistivity_times_mean_free_path_along_worst_axis_1e-16_ohm_m2": 41.7}, "ground_state": {"method": "r²SCAN", "program": "dft", "energy_above_hull_meV_per_atom": 0, "magnetic_order": "none"}, "notes_on_the_results": {"notes": ["The plasma frequency is 2.49 eV along b, 2.27 along c and 2.20 along a, with a root mean square of 2.33. On their own k-mesh, these sums have 0.36 states per eV and atom at the Fermi level.", "The resistivity times λ is 35.0 × 10⁻¹⁶ Ω m² along b, 38.9 along c and 41.7 along a, with a harmonic mean of 38.3."]}, "run_times": {"this_property": ["r²SCAN single point with band energies (8 atoms, 240 k-points, bands at 81 k-points): 15 s on 4 vCPUs (AMD EPYC).", "r²SCAN single point with band energies, 18 runs (8 atoms, 240 k-points): from 7 s (bands at 200 k-points) to 40 s (bands at 1,318 k-points) on 16 vCPUs, summing to 6.8 min.", "BoltzTraP2, band interpolation and Boltzmann transport, 4 runs (8 atoms): from 5 s (4 bands, 81 irreducible k-points) to 10 s (6 bands, 1,288 irreducible k-points) on 4 vCPUs (AMD EPYC), summing to 27 s.", "BoltzTraP2, band interpolation and Boltzmann transport, 2 runs (8 atoms, 6 bands): 45 s (3,405 irreducible k-points) and 6.2 min (9,230 irreducible k-points) on 32 vCPUs (AMD EPYC).", "Together these used 5.6 vCPU-hours."]}}